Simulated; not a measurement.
{"formula": "InTaO3", "space_group": "C2/m", "property": "refractive index and optical absorption", "method": {"name": "r²SCAN by independent particles, moved to HSE06's gap, without excitons, local fields, phonons or spin–orbit coupling", "program": "dft", "known_error": "In our tests on 54 crystals with direct gaps over 1.2 eV, it missed the refractive index measured below the gap by 3% on average, while Abbe numbers were about a quarter too high, and absorption near the edge was often only half the measured."}, "notes": ["The onsets share the error of HSE06's gap. In our tests on 25 oxides of early transition metals to which it gave 2 to 4 eV, HSE06 missed the measured gap, mostly an edge of absorption, by 0.4 eV on average, and was usually too wide.", "Coordinates of k are in the reciprocal axes of the conventional cell.", "The remaining notes are on the crystal's structure and ground state.", "The gap of an oxide of Zn, Cd, In or tetravalent Sn in r²SCAN is often half the real one."], "values": {"refractive_index_at_long_wavelengths": 2.32, "electronic_permittivity": 5.36, "refractive_index_at_589_nm": 2.51, "refractive_index_at_589_nm_by_polarisation": {"at 27° from c": 2.36, "along b": 2.46, "at 37° from a": 2.69}, "birefringence_at_long_wavelengths": 0.193, "birefringence_at_589_nm": 0.33, "abbe_number": null, "onset_of_direct_absorption_at_1_per_μm_eV": 2.63, "onset_above_band_gap_eV": 0.21, "onset_of_direct_absorption_at_10_per_μm_eV": 3.06, "direct_absorption_at_589_nm_per_μm": 0, "efficiency_of_an_ideal_solar_cell_0.5_μm_thick_by_direct_absorption_percent": 9.6}, "structure": {"cell": {"a": 9.548, "b": 8.367, "c": 8.643, "beta": 100.04}, "sites": [["In", "4g", 0, 0.2198, 0], ["In", "4i", 0.2623, 0, 0.7555], ["Ta", "4h", 0, 0.2975, 0.5], ["Ta", "4i", 0.233, 0, 0.3143], ["O", "4i", 0.125, 0, 0.1135], ["O", "4i", 0.3793, 0, 0.5507], ["O", "8j", 0.1166, 0.1585, 0.41], ["O", "8j", 0.132, 0.3294, 0.7024]], "relaxed_in": "r²SCAN", "starting_structure": "a calculated one from the Open Quantum Materials Database"}, "ground_state": {"method": "r²SCAN", "program": "dft", "energy_above_hull_meV_per_atom": 79, "magnetic_order": "none"}, "notes_on_the_results": {"notes": ["Every transition is moved up by 0.40 eV, which makes the least direct gap 2.49 eV, as in HSE06. The band gap in HSE06 is 2.42 eV, and without phonons nothing is absorbed between the two.", "The transition across r²SCAN's least direct gap, at a point near k = (0.02, 0.36, 0.48), is weak: its Kane energy 2|p|²/m is 0.23 eV, as a mean over polarisations. The first transition at that point whose mean Kane energy is 1 eV or more lies 0.86 eV higher.", "Some polarisation reaches 1 per μm at 2.51 eV, and at 2.82 eV all of them do, a spread of 0.31 eV. The first polarisation lies at 46° from a and the last along b, 90° apart.", "Up to 9 eV, the mean ε₂, smoothed, has peaks of 5.2 at 3.5 eV and 6.4 at 6.0 eV.", "The mean index rises by 0.2224 from 656 to 486 nm, for an Abbe number of 6.8, which doesn't count, since the crystal absorbs at or near those wavelengths.", "Sunlight (AM1.5G) offers 7.2 mA/cm² above the band gap of 2.42 eV, of which a film 500 nm thick on a mirror, with no reflection at its front, absorbs 4.9 by direct transitions. With only the radiative loss of a perfect absorber with that gap, a film's efficiency would be 9.6%."]}, "run_times": {"this_property": ["HSE06 single point with band energies (20 atoms, 30 k-points, bands at 6 k-points): 50 s on 16 vCPUs (AMD EPYC).", "r²SCAN single point with independent-particle optics, 2 runs (20 atoms, 50 k-points): 17 s (1 k-point for the optics, 51 empty bands) and 6.3 min (89 empty bands) on 4 vCPUs (AMD EPYC).", "Together these used 40 vCPU-minutes."]}}